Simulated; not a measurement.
{"formula": "K6InBi3", "space_group": "P-1", "property": "relaxed structure and formation energy", "method": {"name": "r²SCAN+rVV10", "program": "dft"}, "notes": ["A learned potential took the relaxation's first steps, and DFT finished it. No distortion of lower symmetry was looked for, except any that an order of spins or orbitals brings, so the crystal may be unstable against one.", "The values with spin–orbit coupling rest on a further run, with no atom moved. All the others leave it out.", "The hull is built from a list of measured and predicted phases of these elements, in the same method. Most of those were relaxed by a learned potential and then loosely by DFT, which in a few left the potential's cell as it was.", "Without spin–orbit coupling, which lowers free atoms of Tl, Pb, Bi and Po, the cohesive energy is too high.", "A label such as K1 counts that element's sites, in the structure's order.", "The formation energy is relative to bcc K, fcc In and rhombohedral Bi.", "Our list of phases has no other structure of this formula, so none was compared.", "Its two gaps alone don't show whether spin–orbit coupling has inverted the bands.", "Without spin–orbit coupling, the gap in r²SCAN+rVV10 of a compound of Pb, Bi or Po can be far wider than the real one, as it is in PbTe and Bi₂Te₃.", "With spin–orbit coupling a gap in r²SCAN+rVV10 is usually too narrow, unless the bands are inverted, so it needn't be nearer the real one than the gap without."], "caution": "Some of these results are doubtful; see the notes after them.", "structure": {"cell": {"a": 9.64, "b": 9.628, "c": 10.802, "alpha": 82.47, "beta": 71.82, "gamma": 62.1}, "sites": [["K", "2i", 0.0463, 0.2019, 0.3807], ["K", "2i", 0.1537, 0.4637, 0.1104], ["K", "2i", 0.1735, 0.8131, 0.8969], ["K", "2i", 0.3457, 0.4929, 0.3793], ["K", "2i", 0.366, 0.8705, 0.4992], ["K", "2i", 0.4252, 0.8399, 0.1076], ["In", "2i", 0.2463, 0.1726, 0.7464], ["Bi", "2i", 0.0428, 0.8404, 0.2667], ["Bi", "2i", 0.2738, 0.4607, 0.7402], ["Bi", "2i", 0.4692, 0.1254, 0.2436]], "relaxed_in": "r²SCAN+rVV10", "before_relaxation": {"source": "a guess, made by putting other elements into another crystal's structure, and relaxing or resizing it with learned potentials", "space_group": "P-1", "cell": {"a": 9.749, "b": 9.776, "c": 10.938, "alpha": 82.92, "beta": 72.04, "gamma": 61.61}, "sites": [["K", "2i", 0.0427, 0.2002, 0.3817], ["K", "2i", 0.1486, 0.4687, 0.1122], ["K", "2i", 0.179, 0.8106, 0.895], ["K", "2i", 0.3492, 0.4966, 0.3765], ["K", "2i", 0.3726, 0.8743, 0.4976], ["K", "2i", 0.4258, 0.843, 0.1071], ["In", "2i", 0.2487, 0.167, 0.7491], ["Bi", "2i", 0.0409, 0.844, 0.2646], ["Bi", "2i", 0.2737, 0.4554, 0.7401], ["Bi", "2i", 0.4642, 0.1293, 0.2435]]}}, "values": {"formation_energy_eV_per_atom": -0.509, "energy_above_hull_meV_per_atom": 0, "cohesive_energy_eV_per_atom": 2.09, "band_gap_eV": 0.61, "gap_is_direct": false, "least_direct_gap_eV": 0.64, "density_g_per_cm3": 3.85, "volume_Å3_per_atom": 42.09, "magnetic_order": "none", "formation_energy_with_spin_orbit_eV_per_atom": -0.508, "band_gap_with_spin_orbit_eV": 0.25, "least_direct_gap_with_spin_orbit_eV": 0.27, "dimensions_of_bonding": 3, "is_polar": false, "nearest_neighbours_Å": {"In–Bi": 2.89, "K–Bi": 3.52}, "neighbours": {"K1": "4 Bi at 3.61 to 3.86 Å and 6 K at 3.68 to 4.27 Å", "K2": "4 Bi at 3.67 to 3.80 Å, 5 K at 3.82 to 4.12 Å and 1 In at 3.82 Å", "K3": "4 Bi at 3.57 to 3.80 Å, 6 K at 3.87 to 4.47 Å and 1 In at 3.90 Å", "K4": "4 Bi at 3.52 to 3.74 Å and 7 K at 3.70 to 4.58 Å", "K5": "4 Bi at 3.62 to 3.89 Å, 7 K at 3.68 to 4.35 Å and 2 In at 3.72 and 3.73 Å", "K6": "4 Bi at 3.53 to 3.66 Å, 1 In at 3.90 Å and 6 K at 3.91 to 4.34 Å", "In": "3 Bi (1 at 2.89, 1 at 2.90 and 1 at 2.92 Å) and 5 K at 3.72 to 3.90 Å", "Bi1, Bi2 and Bi3": "1 In at 2.89 to 2.92 Å and 8 K at 3.52 to 3.89 Å"}, "lowest_mixture_of_other_formulas": [{"formula": "K3Bi", "space_group": "P6_3/mmc", "share_of_atoms": 0.35, "formation_energy_eV_per_atom": -0.507, "structure_is_from": "the Materials Project"}, {"formula": "K8InBi4", "space_group": "Fd-3m", "share_of_atoms": 0.325, "formation_energy_eV_per_atom": -0.496, "structure_is_by_analogy": true}, {"formula": "K11In6Bi9", "space_group": "P-1", "share_of_atoms": 0.325, "formation_energy_eV_per_atom": -0.475, "structure_is_from": "the Materials Project"}], "energy_above_that_mixture_meV_per_atom": -15}, "notes_on_the_results": {"notes": ["With a gap as narrow as this crystal's, r²SCAN+rVV10 can put the wrong valley lowest, as it does in Ge.", "The relaxed crystal is itself among the listed phases, one built by analogy with a form of K₆InP₃.", "No moments survive from a start with parallel spins.", "The band gap is indirect, from a point near k = (0.41, 0.6, 0.3) to Γ. The least direct gap lies at Γ. Here k is in the reciprocal axes of the conventional cell."], "on_the_method": {"known_error": "On compounds with a large volume per atom in our tests, it missed measured formation enthalpies by 0.06 eV per atom and volumes by 1.7% on average. Its competing phases and elements may have used any of our builds. Put on one zero, their energies agreed within 0.13 meV per atom in nine of ten, but about one magnetic run in fifty ended in another state."}}, "run_times": {"relaxation_and_ground_state": ["The learned potential PET-MAD, first guess at the structure, which DFT may not use (20 atoms): 15 s on 4 vCPUs (AMD EPYC).", "r²SCAN+rVV10 single point, 2 runs (20 atoms): 14 s (18 k-points) and 20 s (12 k-points, spin-polarised) on 16 vCPUs (Intel Xeon).", "r²SCAN+rVV10 relaxation, 2 runs (20 atoms): 22 s (48 k-points, 2 steps) and 38 s (3×3×3 k-mesh, 6 steps) on 16 vCPUs (Intel Xeon).", "r²SCAN+rVV10 single point with band energies, 2 runs (20 atoms, 40 k-points): 32 s (bands at 45 k-points) and 53 s (bands at 116 k-points) on 16 vCPUs (Intel Xeon).", "r²SCAN+rVV10+SOC single point with band energies, 2 runs (20 atoms, 18 k-points): 60 s (bands at 13 k-points) and 65 s (with a search for the band edges over many further k-points) on 16 vCPUs (Intel Xeon).", "Together these used 82 vCPU-minutes."]}}